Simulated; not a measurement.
{"formula": "GdInCl6", "space_group": "C2", "property": "electric field gradients and quadrupole couplings", "method": {"name": "r²SCAN+rVV10", "program": "dft", "known_error": "In our tests on 74 crystals, none a known magnet or with a U, 83 quadrupole couplings lay typically 10% from the measured ones, but small ones can be far off, and in four salts with nearly degenerate d orbitals Fe's Mössbauer splittings were mostly 1.6 to 3 times too large."}, "notes": ["The gradients are for atoms at rest. Vzz is the tensor's principal value of largest size. A coupling is the size of eQVzz/h, for the isotope's tabulated quadrupole moment Q (Stone, IAEA, INDC(NDS)-0833, 2021). A site's number counts its element's sites in the structure's order.", "Spin–orbit coupling is left out, which can move the gradients at and beside Gd and In. In our tests it moved some heavy elements' by next to nothing, and Bi's in Bi₂Se₃ by over half.", "The gradient at Gd is less sure than the known error says: in our tests on three metals, Gd's was 0.4 to 1.6 times the measured one.", "The gradients are those of the magnetic state, whose order, uneven filling of the orbitals or slight distortion can give a site a gradient or an asymmetry that the structure's symmetry forbids. Where it makes a site's atoms differ, the largest is given. An NQR line leaves out the hyperfine field of that order, which would split it.", "The remaining notes are on the crystal's structure and ground state.", "The gap of a halide in r²SCAN+rVV10 is typically 25 to 35% too narrow, by our tests.", "r²SCAN+rVV10 can choose the wrong magnetic order, or give one to a crystal that really has none."], "caution": "The crystal's structure or ground state is in some doubt; see the notes after the results.", "values": {"sites": {"Gd": {"Vzz_1e21_V_per_m2": 5.6, "asymmetry": 0.29, "isotope": "155Gd", "quadrupole_coupling_size_MHz": 172, "highest_NQR_line_MHz": 87.2}, "In": {"Vzz_1e21_V_per_m2": -0.77, "asymmetry": 0.43, "isotope": "115In", "quadrupole_coupling_size_MHz": 14.3, "highest_NQR_line_MHz": 2.35}, "Cl1": {"Vzz_1e21_V_per_m2": 9.65, "asymmetry": 0.65, "Vzz_axis": "towards a neighbouring In", "isotope": "35Cl", "quadrupole_coupling_size_MHz": 19.1, "highest_NQR_line_MHz": 10.2}, "Cl2": {"Vzz_1e21_V_per_m2": 9.88, "asymmetry": 0.63, "Vzz_axis": "towards a neighbouring In", "isotope": "35Cl", "quadrupole_coupling_size_MHz": 19.5, "highest_NQR_line_MHz": 10.4}, "Cl3": {"Vzz_1e21_V_per_m2": 9.43, "asymmetry": 0.67, "Vzz_axis": "towards a neighbouring In", "isotope": "35Cl", "quadrupole_coupling_size_MHz": 18.6, "highest_NQR_line_MHz": 9.98}}}, "structure": {"cell": {"a": 6.667, "b": 11.536, "c": 6.304, "beta": 110.51}, "sites": [["Gd", "2a", 0, 0, 0], ["In", "2a", 0, 0.668, 0], ["Cl", "4c", 0.227, 0.8256, 0.2514], ["Cl", "4c", 0.2317, 0.6633, 0.7578], ["Cl", "4c", 0.2443, 0.5141, 0.2467]], "relaxed_in": "r²SCAN+rVV10", "starting_structure": "a calculated one from the Open Quantum Materials Database"}, "ground_state": {"method": "r²SCAN+rVV10", "program": "dft", "energy_above_hull_meV_per_atom": 47, "magnetic_order": "ferromagnetic", "kind_of_order_is_decided_in_this_method": false}, "notes_on_the_results": {"notes": ["By Löwdin's projections, Cl1's p orbital along the axis of Vzz holds 1.70 electrons, and the two across it 1.85 each on average; Cl2's p orbital along the axis of Vzz holds 1.70 electrons, and the two across it 1.86 each on average; Cl3's p orbital along the axis of Vzz holds 1.70 electrons, and the two across it 1.86 each on average. These counts move charge from anions to cations, so they compare only between sites with like neighbours, and to about 0.03 electron. In our tests an imbalance of under 0.2 electron followed the gradient poorly.", "The remaining notes are on the crystal's structure and ground state.", "The magnetic order is undecided, since the lowest states are too close to rank with confidence.", "The gap depends on the order: in r²SCAN+rVV10 and on the same k-points, another state, with opposed spins and no net moment, has a gap that is 0.06 eV wider."]}, "run_times": {"this_property": ["r²SCAN+rVV10 single point with electric field gradients (8 atoms, 192 k-points, spin-polarised): 67 s on 16 vCPUs (Intel Xeon).", "r²SCAN+rVV10 single point (8 atoms, 192 k-points, spin-polarised): 80 s on 16 vCPUs (Intel Xeon).", "Together these used 39 vCPU-minutes."]}}